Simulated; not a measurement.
{"formula": "BaCuSi2P3", "space_group": "P2_1/m", "property": "point defect", "of": {"defect": "N on P's site", "site": ["P", "4f", 0.3785, 0.5539, 0.2467]}, "method": {"name": "HSE06 supercell at one k-point, with the atoms held where r²SCAN left them after a search in PBEsol, and corrected for its size", "program": "VASP 6.6.1, with our DFT code for the band gap and the permittivities, and pydefect 0.10.1 for the correction", "known_error": "This sort of defect wasn't checked systematically, but donors' levels deeper than 0.1 eV were 0.3 eV from measured ones on average, and anion vacancies' 0.5 eV."}, "notes": ["VASP then ran HSE06 on one of the defect's structures and on the perfect cell, with the atoms held. Those are the states that were stable in r²SCAN or might become so, and the hybrid hasn't tested any other charge. The valence-band top is the perfect cell's highest level, moved by r²SCAN's step from its k-point to the true top, and the gap of 1.1 eV is HSE06's by our DFT code.", "An electron that might trap itself beside it wasn't sought. Only the nearest neighbours are listed, so longer bonds may be left out."], "values": {"host_band_gap_eV": 1.14, "stable_charges": [0], "transition_levels": []}, "structure": {"cell": {"a": 4.56, "b": 10.198, "c": 6.97, "beta": 109.24}, "sites": [["Ba", "2e", 0.2207, 0.25, 0.0088], ["Cu", "2e", 0.4138, 0.25, 0.5973], ["Si", "4f", 0.231, 0.559, 0.5274], ["P", "2e", 0.9147, 0.25, 0.3685], ["P", "4f", 0.3785, 0.5539, 0.2467]], "relaxed_in": "r²SCAN", "starting_structure": "a calculated one from the Open Quantum Materials Database"}, "ground_state": {"method": "r²SCAN", "program": "our DFT code", "energy_above_hull_meV_per_atom": 8, "magnetic_order": "none"}, "notes_on_the_results": {"notes": ["Charges from +2 to −2 were calculated, in a supercell of 56 atoms whose images lie 9.5 Å apart. There, at one mean-value k-point, away from Γ, VASP relaxed 17 defect structures with PBEsol, and then, with r²SCAN, the best at each charge that the defect held. A relaxation stops, often at its first step in the second functional, once it is predicted to gain under 4 meV more in the first or 8 meV in the second, and that gain is counted. One that runs out of steps may have up to 50 meV left. The size correction (after Kumagai and Oba) uses a static permittivity of 13.0 to 17.2 by axis. Of two sites it is on the one that is lowest at a charge of 0, by 0.04 eV in PBEsol. Its other charges were started only there, and on another site its levels may differ.", "The defect is neutral at every Fermi level, with no level found in the gap. No positive state was found to be stable in the gap. No negative state was found to be stable in the gap.", "Counting from the valence-band top, the study from r²SCAN's energies, in the same gap, has no level in the gap.", "At a charge of 0, it has 2 Si at 1.76 Å and 1 Cu at 2.05 Å, where P had 2 Si at 2.27 Å and 1 Cu at 2.32 Å, and lies 0.6 Å off the site.", "The remaining notes are on the crystal's structure and ground state.", "At its size, the gap in r²SCAN is typically 20 to 40% too narrow, by our tests, and can be under half the real one."]}, "run_times": {"this_property": ["Our DFT code, r²SCAN single point (14 atoms, 40 k-points): 11 s on 4 vCPUs (AMD EPYC).", "Our DFT code, HSE06 single point with band energies (14 atoms, 48 k-points, bands at 2 k-points): 2.7 min on 16 vCPUs (AMD EPYC).", "Our DFT code, r²SCAN single point with band energies (14 atoms, 81 k-points, bands at 4 k-points): 10 s on 4 vCPUs (AMD EPYC).", "Our DFT code, r²SCAN DFPT Γ-point phonons, permittivity and Born charges with their ground state (14 atoms, 90 k-points, further k-points of its own for the field's response): 2.5 min on 16 vCPUs (AMD EPYC).", "pydefect, finite-size charge corrections, 14 runs: 2 s each on 4 vCPUs (AMD EPYC), summing to 28 s.", "Its runs, timed or not, include those on the perfect crystal, and the semilocal search for the defect's structures."]}}